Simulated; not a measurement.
{"formula": "Li3Sn2Cl7", "space_group": "Cmc2_1", "property": "Bader charges", "method": {"name": "r²SCAN, with Bader's analysis of the density", "program": "our DFT code", "known_error": "In our tests on over 100 crystals, our DFT code's and VASP's mean charges of an element differed by 0.01 e in the median, and by about 0.3 e at most, in perchlorates, where our DFT code's match a calculation with all the electrons."}, "notes": ["Sites are numbered by element in the order of the structure's list, and are given only where an element's atoms differ by 0.05 e or more.", "A Bader charge is not an oxidation state: in a salt it's usually smaller, and in an alloy it also counts how the atoms share the space.", "Our own script averages the atoms' charges, and gives any maximum of the density on a bond between two like atoms of a non-metal or metalloid to those atoms.", "The values leave out spin–orbit coupling.", "The remaining notes are on the crystal's structure and ground state.", "The gap of a halide in r²SCAN is typically 25 to 35% too narrow, by our tests."], "caution": "The crystal's structure or ground state is in some doubt; see the notes after the results.", "structure": {"cell": {"a": 23.431, "b": 6.831, "c": 7.247}, "sites": [["Li", "4a", 0, 0.2014, 0], ["Li", "8b", 0.1964, 0.2603, -0.0144], ["Sn", "8b", 0.1047, 0.2262, 0.4115], ["Cl", "4a", 0, 0.0445, 0.7213], ["Cl", "8b", 0.0868, 0.3678, 0.0597], ["Cl", "8b", 0.1626, 0.0467, 0.7188], ["Cl", "8b", 0.2053, 0.3957, 0.3824]], "relaxed_in": "r²SCAN", "starting_structure": "a calculated one from the Alexandria database"}, "values": {"mean_charges_e": {"Li": 0.92, "Sn": 1.34, "Cl": -0.78}, "charges_of_unlike_sites_e": {"Cl1": -0.84, "Cl2": -0.78, "Cl3": -0.74, "Cl4": -0.77}, "mean_basin_volumes_Å3": {"Li": 4.0, "Sn": 24.0, "Cl": 32.4}}, "ground_state": {"method": "r²SCAN", "program": "our DFT code", "energy_above_hull_meV_per_atom": 40, "magnetic_order": "none"}, "notes_on_the_results": {"notes": ["The remaining notes are on the crystal's structure and ground state.", "The crystal's relaxation moved far from the starting structure."]}, "run_times": {"this_property": ["Our DFT code, r²SCAN single point with Bader charges (24 atoms, 72 k-points): 25 s on 16 vCPUs (Intel Xeon)."]}}